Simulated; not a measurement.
{"formula": "Na2SrNpF8", "space_group": "I-4m2", "property": "band gap", "method": {"name": "HSE06, without phonons or spin–orbit coupling", "program": "dft", "known_error": "We have no test on such magnets, and in our tests on four magnetic dioxides of actinides HSE06 missed the measured gap by 0.3 eV on average."}, "notes": ["The least direct gap is taken within one spin.", "Spin–orbit coupling, which is left out, splits a partly filled f shell, and may change this gap markedly.", "Coordinates of k are in the reciprocal axes of the conventional cell.", "The remaining notes are on the crystal's structure and ground state.", "A partly filled 5f shell has several states in r²SCAN, and a calculation can end in one that is up to 0.1 eV per atom above the lowest, with another gap and another ranking of the magnetic orders.", "The ground state's moments on neptunium are the spins alone, without the orbital moments that spin–orbit coupling brings. The real moments on neptunium, and their order, may be quite different, or they may vanish.", "r²SCAN puts the filled 5f levels of neptunium too high and the empty ones too low, so the real gap may be much wider than r²SCAN's, as it was by 1.5 to 2 eV in our tests of three dioxides.", "r²SCAN can choose the wrong magnetic order, or give one to a crystal that really has none."], "caution": "The crystal's structure or ground state is in some doubt; see the notes after the results.", "structure": {"cell": {"a": 5.546, "c": 11.174}, "sites": [["Na", "2a", 0, 0, 0], ["Na", "2c", 0, 0.5, 0.25], ["Sr", "2b", 0, 0, 0.5], ["Np", "2d", 0, 0.5, 0.75], ["F", "16j", 0.2353, 0.2618, 0.8679]], "relaxed_in": "r²SCAN", "starting_structure": "a calculated one from the Alexandria database"}, "values": {"band_gap_eV": 4.13, "gap_type": "indirect, but nearly direct", "valence_top_at": "zone-boundary point k = (0.5, 0.5, 0)", "conduction_bottom_at": "zone-boundary point k = (0.5, 0, 0.5)", "least_direct_gap_eV": 4.14, "least_direct_gap_at": "zone-boundary point k = (0.5, 0, 0.5)", "band_gap_with_spin_orbit_eV": null}, "ground_state": {"method": "r²SCAN", "program": "dft", "energy_above_hull_meV_per_atom": 0, "band_gap_eV": 1.77, "band_gap_with_spin_orbit_eV": 1.54, "magnetic_order": "ferromagnetic", "kind_of_order_is_decided_in_this_method": false}, "notes_on_the_results": {"notes": ["Both edges belong to the majority spin.", "HSE06 with spin–orbit coupling isn't set up here for magnets. The change that the coupling makes in r²SCAN would leave a gap of 3.90 eV, but what it does to this partly filled shell there needn't hold in HSE06.", "The remaining notes are on the crystal's structure and ground state.", "The magnetic order is undecided, since the lowest states are too close to rank with confidence."]}, "run_times": {"this_property": ["HSE06 single point with band energies, 2 runs (12 atoms, 75 k-points, bands at 6 k-points, spin-polarised): 93 s to 2.9 min each on 16 vCPUs.", "PBEsol+U single point, 2 runs (12 atoms, 16 k-points, spin-polarised): 9 to 12 s each on 4 vCPUs (Intel Xeon).", "PBEsol+U search for the lowest filling of the orbitals (12 atoms, 16 k-points, spin-polarised, light settings): 36 s on 4 vCPUs (Intel Xeon).", "Together these used 74 vCPU-minutes."]}}